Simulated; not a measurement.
{"formula": "Cu2MgTiS4", "space_group": "I-42m", "property": "point defect", "of": {"defect": "Al on Mg's site"}, "method": {"name": "HSE06 supercell at one k-point, with the atoms held where r²SCAN left them after a search in PBEsol, and corrected for its size", "program": "VASP 6.6.1, with our DFT code for the band gap and the permittivities, and pydefect 0.10.1 for the correction"}, "notes": ["Charges from +1 to −1 were calculated, in a supercell of 48 atoms whose images lie 10.1 Å apart. There, at one mean-value k-point, away from Γ, VASP relaxed nine defect structures with PBEsol, and then, with r²SCAN, the best at each charge that the defect held. A relaxation stops, often at its first step in the second functional, once it is predicted to gain under 4 meV more in the first or 8 meV in the second, and that gain is counted. One that runs out of steps may have up to 50 meV left. The size correction (after Kumagai and Oba) uses a static permittivity of 11.0 to 13.0 by axis.", "Only the nearest neighbours are listed, so longer bonds may be left out.", "The remaining notes are on the crystal's structure and ground state.", "r²SCAN puts Cu's and Ag's filled d levels too high, so such a compound's gap is typically 0.6 to 1.1 eV too narrow, and can close."], "caution": "Some of these results are doubtful; see the notes after them.", "structure": {"cell": {"a": 5.466, "c": 10.481}, "sites": [["Cu", "4d", 0, 0.5, 0.25], ["Mg", "2a", 0, 0, 0], ["Ti", "2b", 0, 0, 0.5], ["S", "8i", 0.2373, 0.2373, 0.3694]], "relaxed_in": "r²SCAN", "starting_structure": "a calculated one from the Alexandria database"}, "values": {"host_band_gap_eV": 1.95, "stable_charges": [1, 0], "further_charges_may_be_stable": true, "transition_levels": [{"charges": "+1/0", "above_valence_band_eV": 1.26, "below_conduction_band_eV": 0.69}]}, "ground_state": {"method": "r²SCAN", "program": "our DFT code", "energy_above_hull_meV_per_atom": 45, "magnetic_order": "none"}, "notes_on_the_results": {"notes": ["VASP then ran HSE06 on three of the defect's structures and on the perfect cell, with the atoms held. Those are the states that were stable in r²SCAN or might become so, and the hybrid hasn't tested any other charge. The valence-band top is the perfect cell's highest level, moved by r²SCAN's step from its k-point to the true top, and the gap of 1.9 eV is HSE06's by our DFT code.", "As the Fermi level rises through the gap, the defect's charge goes from +1 to 0. (+1/0) lies 1.26 eV above the valence-band top and 0.69 eV below the conduction-band bottom. No negative state was found to be stable in the gap.", "Counting from the valence-band top, the study from r²SCAN's energies, in the same gap, has (+1/0) at 1.61 eV.", "At a charge of +1, it has 4 S at 2.28 Å, where Mg had 4 S at 2.45 Å. At a charge of 0, with one unpaired electron and 90% of the atoms' spin on one Ti, it has 4 S at 2.24 to 2.29 Å, where Mg had 4 S at 2.45 Å.", "At a charge of −1 the extra electrons spread widely from each of the search's usual starting structures that settled in PBEsol, whose conduction band lies too low. So three distorted starting structures were relaxed again at a k-point where that band lies 0.12 eV higher. None gave a settled structure with those electrons localised in the gap. A DX centre isn't ruled out."], "on_the_method": {"known_error": "Twenty donors' levels were 0.13 eV from measured ones on average, but the eight deeper than 0.1 eV were 0.3 off and the worst 1.2."}}, "run_times": {"this_property": ["Our DFT code, r²SCAN single point (8 atoms, 75 k-points): 9 s on 4 vCPUs (Intel Xeon).", "Our DFT code, HSE06 single point with band energies (8 atoms, 5×5×5 k-mesh, bands at 4 k-points): 45 s on 16 vCPUs (AMD EPYC).", "Our DFT code, r²SCAN single point with band energies (8 atoms, 147 k-points, bands at 4 k-points): 10 s on 4 vCPUs (Intel Xeon).", "Our DFT code, r²SCAN DFPT Γ-point phonons, permittivity and Born charges with their ground state (8 atoms, 147 k-points, further k-points of its own for the field's response): 55 s on 16 vCPUs (Intel Xeon).", "pydefect, finite-size charge corrections, 13 runs: 2 to 3 s each on 4 vCPUs, summing to 29 s.", "Its runs, timed or not, include those on the perfect crystal, and the semilocal search for the defect's structures."]}}